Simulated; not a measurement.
{"formula": "BaMgIrO6", "space_group": "P312", "property": "band gap", "method": {"name": "HSE06, without phonons or spin–orbit coupling", "program": "dft", "known_error": "In our one test on a magnet of a 4d or 5d metal HSE06's gap was about 2 eV wider than the measured one, and in 44 magnetic insulators of 3d metals it missed by 0.7 eV on average."}, "notes": ["Whether the gap is direct is judged in the zone of the magnetic cell, which is twice as large as the crystal's primitive cell and folds its bands.", "HSE06 with spin–orbit coupling isn't set up here for magnets.", "Spin–orbit coupling, which is left out, may change this gap.", "An atomic sphere holds only a third to three quarters of a 4d or 5d ion's spin.", "The remaining notes are on the crystal's structure and ground state.", "The magnetic orders were compared without spin–orbit coupling, which is strong on Ir, and can change which is lowest.", "r²SCAN can choose the wrong magnetic order, or give one to a crystal that really has none."], "caution": "Some of these results are doubtful; see the notes after them.", "values": {"band_gap_eV": 1.14, "gap_type": "indirect", "least_direct_gap_eV": 1.27, "band_gap_with_spin_orbit_eV": null, "sizes_of_the_largest_moments_within_atomic_spheres_μB": {"Ir": 0.36, "O": 0.19}}, "structure": {"cell": {"a": 5.275, "c": 5.582}, "sites": [["Ba", "1a", 0, 0, 0], ["Mg", "1d", "1/3", "2/3", 0.5], ["Ir", "1f", "2/3", "1/3", 0.5], ["O", "6l", 0.4047, 0.0252, 0.6942]], "relaxed_in": "r²SCAN", "starting_structure": "a calculated one from the Alexandria database"}, "ground_state": {"method": "r²SCAN", "program": "dft", "energy_above_hull_meV_per_atom": 162, "band_gap_eV": 0.15, "band_gap_with_spin_orbit_eV": 0.0, "magnetic_order": "antiferromagnetic"}, "notes_on_the_results": {"notes": ["HSE06 can hold up moments and open a false gap in a compound of a 4d or 5d metal that is really a metal, as many ruthenates and molybdates are."]}, "run_times": {"this_property": ["HSE06 single point with band energies, 3 runs (18 atoms, 36 k-points, spin-polarised): from 13 min (bands at 4 k-points) to 17 min (bands at 15 k-points) on 16 vCPUs (AMD EPYC), summing to 44 min."]}}